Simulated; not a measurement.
{"formula": "BeS", "space_group": "P6_3mc", "property": "electric field gradients and quadrupole couplings", "method": {"name": "r²SCAN", "program": "dft", "known_error": "In our tests on 74 crystals, 83 quadrupole couplings of various elements lay typically 10% from the measured ones, and within 25% four times in five, though small ones can be far off."}, "notes": ["The gradients are for atoms at rest. Vzz is the tensor's principal value of largest size. A coupling is the size of eQVzz/h, for the isotope's tabulated quadrupole moment Q (Stone, IAEA, INDC(NDS)-0833, 2021). A site's number counts its element's sites in the structure's order.", "The remaining notes are on the crystal's structure and ground state.", "The gap in r²SCAN is typically 20 to 30% too narrow, by our tests."], "values": {"sites": {"Be1": {"Vzz_1e21_V_per_m2": 0.0}, "Be2": {"Vzz_1e21_V_per_m2": 0.0}, "Be3": {"Vzz_1e21_V_per_m2": 0.0}, "Be4": {"Vzz_1e21_V_per_m2": 0.0}, "Be5": {"Vzz_1e21_V_per_m2": 0.0}, "Be6": {"Vzz_1e21_V_per_m2": 0.0}, "Be7": {"Vzz_1e21_V_per_m2": 0.0}, "Be8": {"Vzz_1e21_V_per_m2": 0.0}, "Be9": {"Vzz_1e21_V_per_m2": 0.0}, "Be10": {"Vzz_1e21_V_per_m2": 0.0}, "S1": {"Vzz_1e21_V_per_m2": 0.019, "asymmetry": 0.0, "Vzz_axis": "along c (towards a neighbouring Be)", "isotope": "33S", "quadrupole_coupling_size_MHz": 0.031, "highest_NQR_line_MHz": 0.016}, "S2": {"Vzz_1e21_V_per_m2": 0.008, "asymmetry": 0.0, "Vzz_axis": "along c (towards a neighbouring Be)", "isotope": "33S", "quadrupole_coupling_size_MHz": 0.014, "highest_NQR_line_MHz": 0.007}, "S3": {"Vzz_1e21_V_per_m2": 0.012, "asymmetry": 0.0, "Vzz_axis": "along c (towards a neighbouring Be)", "isotope": "33S", "quadrupole_coupling_size_MHz": 0.02, "highest_NQR_line_MHz": 0.01}, "S4": {"Vzz_1e21_V_per_m2": 0.011, "asymmetry": 0.0, "Vzz_axis": "along c (towards a neighbouring Be)", "isotope": "33S", "quadrupole_coupling_size_MHz": 0.018, "highest_NQR_line_MHz": 0.009}, "S5": {"Vzz_1e21_V_per_m2": 0.011, "asymmetry": 0.0, "Vzz_axis": "along c (towards a neighbouring Be)", "isotope": "33S", "quadrupole_coupling_size_MHz": 0.019, "highest_NQR_line_MHz": 0.009}, "S6": {"Vzz_1e21_V_per_m2": 0.0}, "S7": {"Vzz_1e21_V_per_m2": 0.049, "asymmetry": 0.0, "Vzz_axis": "along c (towards a neighbouring Be)", "isotope": "33S", "quadrupole_coupling_size_MHz": 0.083, "highest_NQR_line_MHz": 0.041}, "S8": {"Vzz_1e21_V_per_m2": 0.009, "asymmetry": 0.0, "Vzz_axis": "along c (towards a neighbouring Be)", "isotope": "33S", "quadrupole_coupling_size_MHz": 0.015, "highest_NQR_line_MHz": 0.007}, "S9": {"Vzz_1e21_V_per_m2": 0.012, "asymmetry": 0.0, "Vzz_axis": "along c (towards a neighbouring Be)", "isotope": "33S", "quadrupole_coupling_size_MHz": 0.021, "highest_NQR_line_MHz": 0.01}, "S10": {"Vzz_1e21_V_per_m2": 0.35, "asymmetry": 0.0, "Vzz_axis": "along c (towards a neighbouring Be)", "isotope": "33S", "quadrupole_coupling_size_MHz": 0.588, "highest_NQR_line_MHz": 0.294}}}, "structure": {"cell": {"a": 3.442, "c": 56.259}, "sites": [["Be", "2a", 0, 0, 0], ["Be", "2a", 0, 0, 0.1499], ["Be", "2a", 0, 0, 0.2999], ["Be", "2b", "1/3", "2/3", 0.05], ["Be", "2b", "1/3", "2/3", 0.1999], ["Be", "2b", "1/3", "2/3", 0.3498], ["Be", "2b", "1/3", "2/3", 0.45], ["Be", "2b", "1/3", "2/3", 0.6], ["Be", "2b", "1/3", "2/3", 0.7499], ["Be", "2b", "1/3", "2/3", 0.8999], ["S", "2a", 0, 0, 0.0375], ["S", "2a", 0, 0, 0.1874], ["S", "2a", 0, 0, 0.3373], ["S", "2b", "1/3", "2/3", 0.0875], ["S", "2b", "1/3", "2/3", 0.2374], ["S", "2b", "1/3", "2/3", 0.3873], ["S", "2b", "1/3", "2/3", 0.4875], ["S", "2b", "1/3", "2/3", 0.6374], ["S", "2b", "1/3", "2/3", 0.7874], ["S", "2b", "1/3", "2/3", 0.9375]], "relaxed_in": "r²SCAN", "starting_structure": "a guess, made by putting other elements into another crystal's structure, and relaxing or resizing it with learned potentials"}, "ground_state": {"method": "r²SCAN", "program": "dft", "energy_above_hull_meV_per_atom": 0, "magnetic_order": "none"}, "notes_on_the_results": {"notes": ["By Löwdin's projections, S1's p orbital along the axis of Vzz holds 1.49 electrons, and the two across it 1.49 each on average; S10's p orbital along the axis of Vzz holds 1.49 electrons, and the two across it 1.49 each on average; S7's p orbital along the axis of Vzz holds 1.49 electrons, and the two across it 1.49 each on average. These counts move charge from anions to cations, so they compare only between sites with like neighbours, and to about 0.03 electron. In our tests an imbalance of under 0.2 electron followed the gradient poorly.", "At Be1, Be2, Be3, Be4, Be5, Be6, Be7, Be8, Be9, Be10 and S6, Vzz is under 0.005 in size, and is counted as zero."]}, "run_times": {"this_property": ["r²SCAN single point with electric field gradients (40 atoms, 121 k-points): 9 s on 16 vCPUs (AMD EPYC).", "r²SCAN single point (40 atoms, 121 k-points): 19 s on 16 vCPUs (AMD EPYC).", "Together these used 7.5 vCPU-minutes."]}}